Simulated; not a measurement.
{"formula": "FeNiPt", "space_group": "C2", "property": "magnetocrystalline anisotropy and orbital moments", "method": {"name": "r²SCAN with spin–orbit coupling, in the projected form, by second variation, summed by tetrahedra, without the spins' canting", "program": "dft", "known_error": "On 20 ferromagnetic metals in our tests, given their measured structures and orders, it had the measured easy direction for 16 and the anisotropy constant within a factor of two for 10, but another order can reverse its sign. r²SCAN has no unique form for spins that can tilt. On 60 random magnets with small cells, in the DFT code but with smearing, older PAW data and coarser k-meshes, the spin–orbit part in its multicollinear form, which we trust less, differed from the projected form's by a median of 21%, and had the other sign for 6."}, "notes": ["The anisotropy field is 2K/M, the magnetic hardness is √(K/μ₀M²), and the bound on the energy product is for a coercivity as large as that field.", "With so heavy an element, second variation can be a third off a self-consistent result.", "The anisotropy is for 0 K, and includes the dipolar energy. We haven't tested the orbital moments against measurements.", "An element's sites are numbered as they come in the structure.", "The remaining notes are on the crystal's structure and ground state.", "r²SCAN puts the magnetic metals Cr, Fe and Co too low in energy beside many of their compounds, so one that has been made can seem unstable, most of all where that element is among its competing phases.", "r²SCAN can give a metal moments that are too large, or that the real one lacks, and can choose the wrong order."], "values": {"anisotropy_constant_MJ_per_m3": 1.21, "anisotropy_energy_meV_per_magnetic_atom": 0.15, "easy_axis": "[1 0 −0.06]", "hard_axis": "b", "direction_is_clear_of_the_k_point_error": true, "anisotropy_field_T": 2.4, "magnetic_hardness_parameter": 0.98, "bound_on_the_energy_product_kJ_per_m3": 317, "spin_magnetisation_T": 1.26, "orbital_moments_μB": {"spins along [1 0 −0.06]": {"Fe1": 0.068, "Fe2": 0.071, "Ni1": 0.041, "Ni2": 0.032, "Pt1": 0.089, "Pt2": 0.081}, "spins along [0.41 0 1]": {"Fe1": 0.061, "Fe2": 0.063, "Ni1": 0.02, "Ni2": 0.015, "Pt1": 0.088, "Pt2": 0.089}}}, "structure": {"cell": {"a": 4.554, "b": 7.839, "c": 4.605, "beta": 110.73}, "sites": [["Fe", "2a", 0, 0, 0], ["Fe", "2b", 0, 0.1878, 0.5], ["Ni", "2a", 0, 0.3322, 0], ["Ni", "2b", 0, 0.5105, 0.5], ["Pt", "2a", 0, 0.662, 0], ["Pt", "2b", 0, 0.8528, 0.5]], "relaxed_in": "r²SCAN", "starting_structure": "a calculated one from the Alexandria database"}, "ground_state": {"method": "r²SCAN", "program": "dft", "energy_above_hull_meV_per_atom": 53, "magnetic_order": "ferromagnetic"}, "notes_on_the_results": {"notes": ["Spin–orbit coupling is added to the collinear state by second variation. In r²SCAN the spin moments within atomic spheres are Fe1 3.24, Fe2 3.24, Ni1 0.76, Ni2 0.78, Pt1 0.35, Pt2 0.36 μB. The magnetic atoms are taken to be those of Fe1, Fe2, Ni1 and Ni2.", "The easiest direction is [1 0 −0.06]. Spins along [0.41 0 1] cost 0.145 meV per magnetic atom more, and along b, the hardest, 0.272. The barrier between the first two is K = 1.21 MJ/m³, to within about 0.13 from the k-points and how they are summed.", "In meV per magnetic atom, the energy along [0.41 0 1] less that along [1 0 −0.06] is made of +0.148 from spin–orbit coupling in second variation with smearing, +0.008 from removing the smearing and −0.011 from the dipolar fields between the atoms (without a sample's shape). Half the change in each element's spin–orbit energy is Fe −0.016, Ni +0.137, Pt +0.065. That splits what two elements cause together equally between them, and would add up to the first part if second order were exact.", "Orbital moments are means over a site's atoms, projected on orthogonalised (Löwdin) atomic orbitals, in second variation, and positive where parallel to the atom's spin.", "The dipolar part is summed over the spin density of the run without spin–orbit coupling. It leaves out each atom's field on itself, taking an atom to be all the points that lie nearest to it.", "In its projected form, r²SCAN sees the spin density only along the direction that is being tested, so a tilt of the spins away from that direction has no exchange field. Symmetry lets the spins cant when they lie along some of these directions. The projected form leaves out the energy of that canting, which can exceed the whole anisotropy, and reverse its sign.", "The finest k-mesh has 13,824 points. The directions' energies are summed on it by tetrahedra, which have no smearing but converge more slowly with the k-mesh. The density, the spin and orbital moments and the elements' shares have a Gaussian smearing of 0.1 eV. The PAW data and the cutoff, of 627 eV, are the defaults of the DFT code."]}, "run_times": {"this_property": ["r²SCAN single point (6 atoms, 8×8×8 k-mesh, spin-polarised): 1.7 min on 8 vCPUs (Intel Xeon).", "NumPy and SciPy, dipolar sum over the spin density: 4 s on 8 vCPUs (Intel Xeon).", "r²SCAN single point with force-theorem magnetic anisotropy, continued from the converged state, 2 runs (6 atoms, 8×8×8 k-mesh, spin-polarised): 9.9 min (16×16×16 k-mesh for the non-self-consistent bands) and 29 min (24×24×24 k-mesh for the non-self-consistent bands) on 8 vCPUs (Intel Xeon).", "Together these used 5.4 vCPU-hours."]}}